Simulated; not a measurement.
{"material": "amorphous Ga₂₁Te₇₉", "nominal_atomic_percent": {"Ga": 21.0, "Te": 79.0}, "how_its_cells_were_made": "A learned potential (a NEP) cooled 6 melts of about 100 atoms (starting temperature 1200 K) at 0.7 K/ps, under 0.3 GPa, and another, PET-MAD, annealed them. VASP, in r²SCAN+rVV10 without spin, then relaxed each glass's atoms and volume at 0 K. The melts were cooled under a load, which was chosen to bring six trial glasses near their measured densities. So fast a quench leaves more disorder than a real glass has, and the composition may really crystallise or unmix.", "cell": "Number 3 of 6. One cell's values scatter about the glass's.", "atoms_in_the_cell": {"Ga": 22, "Te": 81}, "structure": {"method": "A learned potential's quench, last relaxed in r²SCAN+rVV10 by our DFT code.", "cubic_cell_side_angstrom": 15.253, "positions_angstrom": {"Ga": [[8.05, 13.83, 15.05], [6.94, 6.34, 2.34], [13.56, 6.3, 1.8], [11.61, 0.13, 3.35], [4.67, 0.05, 1.09], [0.22, 1.78, 11.26], [10.13, 2.83, 9.85], [14.09, 10.0, 15.1], [0.59, 6.64, 14.08], [7.85, 1.08, 2.91], [13.86, 13.72, 11.96], [6.97, 0.54, 10.66], [5.39, 14.27, 5.13], [6.46, 7.49, 5.98], [6.1, 12.71, 8.52], [11.86, 1.44, 6.73], [0.64, 10.23, 7.41], [2.49, 9.81, 13.61], [2.89, 6.79, 8.14], [1.31, 13.07, 0.18], [11.63, 14.19, 14.82], [4.64, 9.21, 10.44]], "Te": [[2.82, 10.85, 0.73], [11.88, 8.74, 14.39], [11.3, 4.83, 8.46], [6.89, 9.09, 2.62], [14.84, 11.9, 5.64], [13.72, 0.52, 15.06], [4.4, 11.15, 12.27], [7.06, 12.64, 6.16], [11.2, 12.37, 6.55], [14.44, 4.57, 3.59], [6.46, 7.34, 10.67], [14.01, 8.55, 8.35], [4.42, 4.07, 10.74], [2.98, 14.38, 6.19], [3.4, 2.47, 8.79], [11.58, 7.53, 2.99], [0.73, 0.29, 9.14], [2.07, 0.2, 1.05], [14.46, 12.06, 1.4], [8.04, 11.61, 9.93], [5.64, 14.33, 13.99], [3.22, 6.08, 3.58], [10.34, 14.83, 5.58], [12.03, 12.3, 13.06], [13.33, 9.68, 3.97], [9.67, 3.65, 12.27], [0.04, 10.24, 12.66], [4.61, 6.1, 1.08], [1.67, 3.88, 2.63], [2.25, 0.92, 12.73], [14.42, 1.29, 6.09], [5.15, 13.31, 2.7], [9.83, 9.84, 0.76], [4.78, 8.91, 4.52], [14.34, 13.29, 9.39], [8.69, 5.28, 0.76], [8.7, 13.99, 11.65], [4.82, 14.6, 9.72], [2.27, 7.94, 10.48], [8.58, 11.39, 14.04], [14.63, 4.3, 8.08], [9.58, 0.46, 14.15], [3.14, 3.54, 13.26], [10.15, 13.41, 9.05], [10.69, 3.64, 5.89], [2.02, 4.44, 7.19], [0.31, 4.05, 14.15], [4.92, 3.4, 4.75], [11.11, 13.22, 1.99], [11.54, 5.51, 12.96], [7.3, 5.31, 4.69], [13.18, 1.02, 12.38], [14.21, 7.61, 12.31], [14.19, 0.32, 3.54], [11.82, 0.9, 9.28], [15.11, 4.32, 10.82], [10.62, 8.34, 10.85], [4.44, 10.57, 8.23], [6.71, 1.28, 5.39], [3.11, 7.24, 13.29], [6.11, 2.18, 1.33], [2.05, 12.38, 4.43], [6.83, 5.63, 14.04], [12.75, 7.71, 5.87], [5.42, 6.19, 7.99], [2.5, 1.6, 4.55], [7.76, 8.04, 13.11], [7.75, 2.39, 9.0], [1.92, 8.27, 6.21], [1.91, 11.71, 9.14], [8.18, 13.6, 2.45], [5.63, 10.87, 14.84], [10.2, 2.29, 2.87], [0.26, 7.93, 1.07], [9.14, 6.67, 9.25], [8.72, 8.69, 6.6], [1.1, 13.25, 12.8], [12.8, 4.45, 0.01], [8.97, 10.1, 4.2], [11.98, 10.25, 9.29], [6.21, 1.58, 12.94]]}}, "density": {"method": "The volume that VASP's r²SCAN+rVV10 gave after the learned potential's quench.", "known_error": "It was about 4% under the measured density in 32 chalcogenide glasses and films.", "g_per_cm3": 5.55}, "thermal_conductivity": {"method": "Calculated by the harmonic theory of Allen and Feldman, in r²SCAN+rVV10 without spin, by our plane-wave PAW DFT code. That relaxed the cell's atoms again at its volume, to 0.003 eV/Å, and found its force constants by perturbation theory, at 420 eV and Γ. They were interpolated to 4×4×4 wavevectors. The long-ranged forces of the Born charges are left out in this cell, where the filled and empty levels at that k-point, which may be a defect's, lie within 0.5 eV, and the levels there are smeared by 0.05 eV. A mode's diffusivity sums its couplings to the others by the heat flux, and we gave that sum's delta function a Gaussian's standard deviation of 0.27 meV, which is four spacings of the lower half of the modes. The modes have Bose–Einstein statistics, and the structure is frozen at every temperature. Anharmonicity, the long free paths of sound waves, any electrons' heat and a film's interfaces are left out.", "known_error": "It usually reads low, and it failed its check on changes. For about 35 chalcogenide glasses and films at room temperature, it gave a median of about 0.75 of the measured value, and 0.6 to 1.15 for eight in ten. Most bulk selenides read about 0.7, as did Ge₂Sb₂Te₅, the best-measured film, while one laboratory's films and two Te-rich glasses mostly read high. It followed the changes among bulk Ge–Ga–Se glasses, but among like tellurides it did worse than assuming none. Other temperatures are unchecked, and many such glasses soften or crystallise below 600 K.", "at_300_k_w_per_m_k": 0.126, "along_x_y_and_z_at_300_k_w_per_m_k": [0.133, 0.117, 0.129], "by_temperature_w_per_m_k": {"100 K": 0.12, "150 K": 0.124, "200 K": 0.125, "250 K": 0.126, "300 K": 0.126, "400 K": 0.126, "500 K": 0.127, "600 K": 0.127}}, "run_times": ["r²SCAN+rVV10 relaxation, perturbation theory and Allen–Feldman sums in our DFT code (103 atoms): 5,809 s on 16 vCPUs (AMD EPYC)."]}